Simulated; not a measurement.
{"subject": "Segregation of Ni in place of Al to the Σ5 (310)[001] symmetric tilt boundary of CuAl2 (θ phase)", "series": ["Guests in place of Al at the Σ5 (310)[001] symmetric tilt boundary of CuAl2 (θ phase), in which the guest changes", "Ni in place of Al at the grain boundaries of CuAl2 (θ phase), in which the boundary changes"], "method": "Plane-wave PAW r²SCAN, at a cutoff of 480 eV, with no spin–orbit coupling, zero-point energy or entropy. The periodic cell has 168 sites and one guest for every 0.91 nm² of the boundary, 9.6 Å from its images. Its size is fixed, and its second boundary, whose atoms are held, is 13.4 Å away. The learned potential PET-MAD proposed forms at the boundary from 66 starts. r²SCAN relaxed 7 of those forms, mostly the likeliest to be lowest. The perfect crystal, in a cell of 96 sites, was searched likewise. Throughout, the perfect crystal included, the guest replaces one Al atom. It may prefer another sort of site, which isn't compared here. A guest beside a vacancy wasn't tried, and a large one may lie lower there. Relaxations ran to 0.015 eV/Å, looser than the program's default, on 4 k-points with a Gaussian smearing of 0.25 eV. Each energy is a single point on 23 k-points, at a smearing of 0.15 eV, with a search for lower electronic states, extrapolated to no smearing. In those the program solves a few k-points and interpolates to the rest, which isn't its default, and the search's trials take a coarser mesh. The other cells' meshes are about as dense. The other methods are such single points on r²SCAN's lowest structures, scaled to their own volume of CuAl2: PBEsol (360 eV, lengths × 1.0011) and RPBE (360 eV, lengths × 1.0199). Neighbours are an element's atoms up to 1.25 times as far as its nearest. A Bader charge is left out where the program warned that the basins are ill-defined. A segregation energy is a form's energy less that of the guest's lowest form in the perfect crystal, so a negative one means that the boundary binds it. Whether the guest would dissolve or precipitate isn't tested.", "known_errors": "In our tests on 6 cases in conducting compounds, twice the area moved the lowest segregation energy by 0.03 eV on average (3% of the mean size, and at most 0.05 eV), and the change in the work of separation by 0.02 eV on average (2% of the mean size, and at most 0.03 eV). Harder searches on other potentials found a form over 0.05 eV lower, in the bulk or at the boundary, in 1 of 20 random cases, and on the faces in 1 of 20. The wider cells were of NiAl, RuAl and TiN, the searches were in those, ZrN and TaN, and neither had a silicide or an antisite.", "lab_check": "Too few measurements could be compared to pass or fail our segregation energies in conducting compounds. Against the only one, a loosely measured free energy in NiAl, r²SCAN bound the guest too strongly, by 438% of the measured size.", "clean_boundary": {"method": "r²SCAN", "crystal": "θ phase", "sigma": 5, "disorientation_deg": 36.87, "energy_J_m2": 0.273, "excess_volume_A": 0.07, "work_of_separation_J_m2": 2.49, "roomiest_hole_radius_A": 1.96, "roomiest_hole_radius_in_the_bulk_A": 1.85, "repeat_in_coincidence_cells": 1, "found_by": "A search of 829 trials on interatomic potentials, ranked by the learned PET-MAD, varied the grains' slide, the boundary's number of atoms and its repeat, at the crystal's composition. r²SCAN relaxed the lowest candidates, and this is the lowest of those that ended soundly, or the simplest that ties with it."}, "in_the_perfect_crystal": [{"form": "in place of Al", "r²SCAN": {"site_without_the_guest": {"neighbours": "4 Cu at a mean 2.56 Å and 11 Al at a mean 3.04 Å", "Voronoi_volume_A3": 15.6}, "guest_to_neighbours_A": {"Al": [2.5, 2.65, 2.66, 3.02, 3.02, 3.02, 3.03], "Cu": [2.59, 2.59, 2.59, 2.6]}, "guest_Voronoi_volume_A3": 14.6, "largest_move_of_the_host_A": 0.21, "guest_Bader_charge_e": -0.67}}], "at_the_boundary": [{"form": "in place of Al, on the plane (the tightest site)", "such_places_per_nm2": 2.2, "r²SCAN": {"site_without_the_guest": {"neighbours": "4 Cu at a mean 2.38 Å and 9 Al at a mean 2.93 Å", "Voronoi_volume_A3": 13.7}, "guest_off_that_site_A": 0.81, "guest_to_neighbours_A": {"Al": [2.35, 2.36, 2.36, 2.43, 2.43], "Cu": [2.54, 2.54, 2.54, 2.54]}, "guest_Voronoi_volume_A3": 12.2, "largest_move_of_the_host_A": 0.15, "guest_Bader_charge_e": -2.38, "segregation_energy_eV": -0.95}}, {"form": "in place of Al, on the plane", "such_places_per_nm2": 2.2, "r²SCAN": {"site_without_the_guest": {"neighbours": "2 Cu at a mean 2.54 Å and 11 Al at a mean 2.90 Å", "Voronoi_volume_A3": 15.5}, "guest_off_that_site_A": 0.61, "guest_to_neighbours_A": {"Cu": [2.44, 2.73], "Al": [2.46, 2.46, 2.46, 2.47, 2.51, 2.82, 2.83]}, "guest_Voronoi_volume_A3": 13.6, "largest_move_of_the_host_A": 0.33, "guest_Bader_charge_e": -2.12, "segregation_energy_eV": -0.66}}, {"form": "in place of Al, 1.4 Å from the plane (the roomiest site)", "such_places_per_nm2": 2.2, "r²SCAN": {"site_without_the_guest": {"neighbours": "7 Al at a mean 2.88 Å and 4 Cu at a mean 2.83 Å", "Voronoi_volume_A3": 17.2}, "guest_off_that_site_A": 1.48, "guest_to_neighbours_A": {"Al": [2.34, 2.43, 2.54, 2.57, 2.67, 2.7], "Cu": [2.57, 2.59, 3.18, 3.2]}, "guest_Voronoi_volume_A3": 14.5, "largest_move_of_the_host_A": 0.65, "segregation_energy_eV": -0.61}}, {"form": "in place of Al, 1.8 Å from the plane", "such_places_per_nm2": 4.39, "r²SCAN": {"site_without_the_guest": {"neighbours": "4 Cu at a mean 2.59 Å and 11 Al at a mean 3.04 Å", "Voronoi_volume_A3": 15.9}, "guest_off_that_site_A": 0.85, "guest_to_neighbours_A": {"Al": [2.44, 2.48, 2.5, 2.5, 2.5, 3.0, 3.05], "Cu": [2.5, 2.51, 2.55, 2.56]}, "guest_Voronoi_volume_A3": 12.6, "largest_move_of_the_host_A": 1.57, "guest_Bader_charge_e": -1.7, "segregation_energy_eV": -0.48}}, {"form": "in place of Al, 2.3 Å from the plane", "such_places_per_nm2": 4.39, "r²SCAN": {"site_without_the_guest": {"neighbours": "4 Cu at a mean 2.53 Å and 9 Al at a mean 2.99 Å", "Voronoi_volume_A3": 15.4}, "guest_to_neighbours_A": {"Al": [2.44, 2.6, 2.65, 2.65], "Cu": [2.58, 2.59, 2.59, 2.59]}, "guest_Voronoi_volume_A3": 14.3, "largest_move_of_the_host_A": 0.25, "guest_Bader_charge_e": -0.83, "segregation_energy_eV": -0.3}}, {"form": "in place of Al, 2.0 Å from the plane", "such_places_per_nm2": 4.39, "r²SCAN": {"site_without_the_guest": {"neighbours": "4 Cu at a mean 2.53 Å and 11 Al at a mean 3.10 Å", "Voronoi_volume_A3": 16.0}, "guest_off_that_site_A": 0.73, "guest_to_neighbours_A": {"Al": [2.39, 2.44, 2.46, 2.46, 2.81, 2.9], "Cu": [2.5, 2.53, 2.85, 2.99]}, "guest_Voronoi_volume_A3": 13.8, "largest_move_of_the_host_A": 1.4, "segregation_energy_eV": -0.26}}], "lowest_form": {"segregation_energy_eV": {"r²SCAN": -0.95, "PBEsol": -0.94, "RPBE": -0.91}, "agreement": "The methods agree on the sign. In r²SCAN, PBEsol and RPBE the boundary binds the guest. They span 0.04 eV, or 4% of the largest."}, "cohesion": {"method": "The cell is parted at a cut whose work is within 3% of the least that was found for the clean boundary, by 13 Å of vacuum, with a dipole correction, and relaxed. The change in the work of separation is the guest's energy on the faces less that in its lowest form at the boundary (Rice and Wang's measure), so a positive one strengthens it and a negative one embrittles it. This is ideal brittle parting, with no plasticity, and it matters only as far as the guest gathers there. r²SCAN relaxed 8 of the potential's forms on the faces.", "lab_check": "Too few measurements could be compared to pass or fail our changes to cohesion in conducting compounds. r²SCAN had the right sign for 0 of 2 guests that mechanical tests find to strengthen NiAl's boundaries, or for 2 of 2 with the guest left where the cut finds it. No other compound was checked.", "with_the_guest_in_its_lowest_form_on_or_just_under_either_face": {"form": "in place of Al, 0.4 Å beneath the outermost plane of a face that ends in Al and Cu, though open to the vacuum", "r²SCAN": {"site_without_the_guest": {"neighbours": "2 Cu at a mean 2.58 Å and 4 Al at a mean 2.70 Å"}, "guest_off_that_site_A": 0.58, "guest_to_neighbours_A": {"Al": [2.29, 2.32, 2.36, 2.37], "Cu": [2.49, 2.5]}, "largest_move_of_the_host_A": 0.12, "guest_Bader_charge_e": -2.09, "change_in_work_function_eV": 0.03, "segregation_energy_eV": -0.51}, "change_in_work_of_separation_eV_per_guest": {"r²SCAN": 0.44, "PBEsol": 0.42, "RPBE": 0.33}, "at_this_coverage": {"r²SCAN": {"J_m2": 0.08, "percent_of_the_clean_work": 3.1}}, "agreement": "The methods agree on the sign. In r²SCAN, PBEsol and RPBE it raises the work of separation of the boundary. They span 0.11 eV, or 25% of the largest."}, "with_the_guest_left_where_that_cut_finds_it": "the same form"}, "structure": {"about": "The lowest form at the boundary, relaxed in r²SCAN, in Å, from the guest outwards. The boundary is normal to z.", "cell": [[9.599, 0.0, 0.0], [-2.4, 9.489, 0.0], [0.0, 0.0, 26.702]], "atoms": "Ni 0.00 0.00 0.00; Al 0.00 -2.35 0.00; Al 2.34 -0.33 0.00; Al -2.34 -0.33 0.01; Al 0.00 -0.89 -2.26; Al 0.00 -0.89 2.26; Cu 1.20 1.26 1.85; Cu 1.21 1.26 -1.85; Cu -1.21 1.26 -1.85; Cu -1.21 1.26 1.85; Al 2.39 2.63 0.00; Al -2.39 2.64 0.00; Al 0.00 3.44 1.61; Al 0.00 3.44 -1.61; Al -2.43 -2.81 -1.51; Al -2.44 -2.82 1.52; Al 2.43 -2.82 -1.52; Al 2.43 -2.82 1.52; Cu 3.57 1.27 1.97; Cu 3.57 1.27 -1.97; Cu -3.57 1.27 -1.97; Cu -3.57 1.27 1.97; Al -2.39 -0.26 -3.58; Al 2.39 -0.26 3.59; Al -2.39 -0.26 3.58; Al 2.39 -0.26 -3.59; Al 0.00 1.53 -4.12; Al 0.00 1.53 4.12; Cu -1.20 -2.52 -3.76; Cu 1.20 -2.52 3.76; Cu 1.21 -2.52 -3.76; Cu -1.21 -2.52 3.76; Cu -1.20 -4.53 0.00; Cu 1.20 -4.54 0.00; Al 0.00 -4.18 -2.24; Al 0.00 -4.18 2.24; Al -4.80 0.69 0.00; Al -2.38 2.89 -3.46; Al 2.38 2.88 3.47; Al -2.38 2.89 3.46; Al 2.38 2.88 -3.46; Al 4.80 -2.27 0.00; Al 4.80 -0.93 2.28; Al 4.80 -0.93 -2.28; Al 0.01 -0.89 5.35; Al 0.01 -0.89 -5.35; Cu 3.61 -4.53 0.00; Cu -3.61 -4.54 0.00; Cu 3.59 -2.53 3.80; Cu -3.60 -2.53 -3.79; Cu 3.60 -2.53 -3.80; Cu -3.60 -2.53 3.79; Al -4.80 3.45 -1.62; Al -4.80 3.45 1.62; Al 0.00 4.73 4.04; Al 0.00 4.73 -4.05; Al -2.39 0.95 5.97; Al -2.39 0.96 -5.98; Al 2.41 0.95 5.98; Al 2.41 0.95 -5.98; Al -4.80 1.54 -4.19; Al -4.80 1.54 4.19; Cu -1.20 3.19 5.69; Cu -1.19 3.20 -5.69; Cu 1.20 3.19 5.69; Cu 1.20 3.19 -5.69; Al 4.79 -4.20 2.25; Al 4.80 -4.20 -2.25; Al 0.01 -4.04 -5.44; Al 0.00 -4.05 5.44; Al -2.39 -2.25 -6.04; Al -2.39 -2.25 6.04; Al 2.40 -2.25 -6.04; Al 2.40 -2.25 6.04; Al 4.81 -0.90 5.37; Al 4.81 -0.90 -5.37; Cu -3.60 3.21 -5.70; Cu -3.60 3.21 5.70; Cu 3.60 3.21 -5.70; Cu 3.60 3.21 5.71; Al 0.01 1.63 7.32; Al 0.01 1.63 -7.32; Cu -1.18 -0.62 7.60; Cu -1.18 -0.62 -7.60; Cu 1.22 -0.62 7.60; Cu 1.22 -0.61 -7.60; Al -4.80 4.73 -4.05; Al -4.80 4.73 4.05; Al 4.79 -4.06 5.46; Al 4.80 -4.05 -5.46; Al 0.02 -2.86 7.86; Al 0.02 -2.86 -7.87; Cu -3.58 -0.62 7.60; Cu -3.58 -0.62 -7.61; Cu 3.61 -0.62 7.61; Cu 3.61 -0.62 -7.61; Al -4.79 1.63 -7.32; Al -4.79 1.63 7.32; Al -2.39 -4.66 7.28; Al -2.39 -4.65 -7.28; Al 2.41 -4.66 -7.27; Al 2.41 -4.66 7.27; Al -2.39 3.48 7.94; Al -2.39 3.48 -7.94; Al 2.41 3.48 7.95; Al 2.41 3.48 -7.95; Al -2.38 1.05 9.12; Al -2.38 1.05 -9.13; Al 2.42 1.05 9.13; Al 2.42 1.05 -9.13; Al 4.82 -2.86 7.88; Al 4.82 -2.86 -7.88; Al -2.38 -2.14 9.26; Al -2.37 -2.14 -9.26; Al 2.42 -2.14 9.26; Al 2.42 -2.14 -9.27; Al 0.02 -0.33 9.82; Al 0.02 -0.33 -9.82; Al 0.03 2.85 9.72; Al 0.02 2.85 -9.72; Cu -1.18 -4.38 -9.55; Cu -1.18 -4.38 9.55; Cu 1.23 -4.38 9.54; Cu 1.23 -4.38 -9.55; Al 4.82 -0.33 9.82; Al 4.82 -0.34 -9.82; Cu -3.57 -4.38 9.55; Cu -3.57 -4.38 -9.55; Cu 3.62 -4.38 -9.55; Cu 3.62 -4.38 9.55; Al -4.77 2.85 9.72; Al -4.78 2.85 -9.72; Al 0.03 -2.73 11.10; Al 0.02 -2.73 -11.10; Cu -1.15 1.29 11.36; Cu -1.15 1.29 -11.37; Cu 1.20 1.29 11.36; Cu 1.20 1.29 -11.37; Al -2.37 3.50 11.07; Al -2.37 3.50 -11.07; Al 2.42 3.50 11.07; Al 2.42 3.50 -11.07; Al -2.38 -0.90 11.71; Al -2.38 -0.90 -11.71; Cu -3.60 1.29 11.36; Al 2.42 -0.90 11.71; Cu -3.60 1.29 -11.37; Al 2.42 -0.90 -11.71; Cu 3.65 1.29 11.36; Cu 3.65 1.29 -11.37; Al 4.83 -2.73 11.10; Al 4.83 -2.72 -11.10; Al -2.38 -4.14 11.84; Al -2.38 -4.14 -11.84; Al 2.42 -4.14 11.84; Al 2.42 -4.14 -11.84; Al 0.02 -0.06 13.35; Cu -1.17 -2.40 13.35; Cu 1.22 -2.40 13.35; Al 0.02 2.93 13.35; Al -2.38 1.78 13.35; Al 2.42 1.78 13.35; Cu -3.58 -2.40 13.35; Cu 3.63 -2.40 13.35; Al 0.02 -4.64 13.35; Al -4.78 -0.06 13.35; Al -4.78 2.93 13.35; Al 4.82 -4.64 13.35"}, "run_times": ["relaxations with the learned potential PET-MAD, which propose the guest's sites, 3 runs (96 to 168 atoms): 108 to 491 s each on 16 vCPUs (AMD EPYC).", "r²SCAN relaxation, 9 runs (96 to 168 atoms): 92 to 487 s each on 8 vCPUs (AMD EPYC, AMD EPYC 9755, Intel Xeon).", "r²SCAN single point, with a search for lower electronic states, in the DFT code (96 atoms): 450 s on 8 vCPUs (AMD EPYC).", "r²SCAN single point, with a search for lower electronic states, in the DFT code, 3 runs (96 to 168 atoms): 177 to 1,729 s each on 16 vCPUs (AMD EPYC, Intel Xeon).", "PBEsol stresses of the perfect crystal, for its lattice, in the DFT code (6 atoms): 51 s on 16 vCPUs (AMD EPYC).", "PBEsol single point, with a search for lower electronic states, in the DFT code, 2 runs (96 atoms): 183 to 396 s each on 8 vCPUs (AMD EPYC, Intel Xeon).", "RPBE stresses of the perfect crystal, for its lattice, in the DFT code (6 atoms): 49 s on 16 vCPUs (AMD EPYC).", "RPBE single point, with a search for lower electronic states, in the DFT code, 2 runs (96 atoms): 182 to 271 s each on 8 vCPUs (AMD EPYC, Intel Xeon).", "r²SCAN relaxation, 14 runs (168 atoms): 165 to 944 s each on 16 vCPUs (AMD EPYC, AMD EPYC 9755, Intel Xeon).", "r²SCAN single point, with a search for lower electronic states, in the DFT code, 6 runs (168 atoms): 258 to 910 s each on 32 vCPUs (AMD EPYC, Intel Xeon).", "PBEsol single point, with a search for lower electronic states, in the DFT code, 3 runs (168 atoms): 242 to 549 s each on 16 vCPUs (AMD EPYC, Intel Xeon).", "RPBE single point, with a search for lower electronic states, in the DFT code, 3 runs (168 atoms): 388 to 1,207 s each on 16 vCPUs (AMD EPYC, Intel Xeon).", "r²SCAN relaxation, 6 runs (168 atoms): 12 to 22 s each on one H100.", "r²SCAN single point, with a search for lower electronic states, in the DFT code, 2 runs (168 atoms): 42 to 47 s each on one H100.", "PBEsol single point, with a search for lower electronic states, in the DFT code (168 atoms): 28 s on one H100.", "RPBE single point, with a search for lower electronic states, in the DFT code (168 atoms): 26 s on one H100."]}